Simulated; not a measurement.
{"formula": "Cs2RbGaO3", "space_group": "C2/m", "property": "relaxed structure and formation energy", "method": {"name": "r²SCAN", "program": "dft", "known_error": "On oxides and halides in our tests, it missed measured formation enthalpies by 0.07 eV per atom and volumes by 1% on average. Its competing phases and elements may have used any of our builds. Put on one zero, their energies agreed within 0.13 meV per atom in nine of ten, but about one magnetic run in fifty ended in another state."}, "notes": ["A learned potential took the relaxation's first steps, and DFT finished it. No distortion of lower symmetry was looked for, except any that an order of spins or orbitals brings, so the crystal may be unstable against one.", "The hull is built from a list of measured and predicted phases of these elements, in the same method. Most of those were relaxed by a learned potential and then loosely by DFT, which in a few left the potential's cell as it was.", "A label such as Cs1 counts that element's sites, in the structure's order.", "The formation energy is relative to bcc Cs, bcc Rb, α-Ga and O₂ molecules.", "Our list of phases has no other structure of this formula, so none was compared.", "The gap in r²SCAN is typically 20 to 30% too narrow, by our tests."], "structure": {"cell": {"a": 7.41, "b": 11.827, "c": 7.432, "beta": 105.67}, "sites": [["Cs", "4g", 0, 0.2343, 0], ["Cs", "4i", 0.1364, 0, 0.3442], ["Rb", "4h", 0, 0.2862, 0.5], ["Ga", "4i", 0.3543, 0, 0.8368], ["O", "4i", 0.3756, 0, 0.1011], ["O", "8j", 0.2449, 0.1286, 0.7142]], "relaxed_in": "r²SCAN", "before_relaxation": {"source": "a calculated one, made by putting other elements into a structure from the Materials Project or the Crystallography Open Database and relaxing it with the learned potential PET-OMat", "space_group": "C2/m", "cell": {"a": 7.58, "b": 12.106, "c": 7.472, "beta": 105.88}, "sites": [["Cs", "4g", 0, 0.2405, 0], ["Cs", "4i", 0.1328, 0, 0.3399], ["Rb", "4h", 0, 0.2859, 0.5], ["Ga", "4i", 0.3534, 0, 0.8356], ["O", "4i", 0.3784, 0, 0.104], ["O", "8j", 0.2442, 0.128, 0.7127]]}}, "values": {"formation_energy_eV_per_atom": -1.698, "energy_above_hull_meV_per_atom": 10, "cohesive_energy_eV_per_atom": 3.62, "band_gap_eV": 3.3, "gap_is_direct": true, "least_direct_gap_eV": 3.3, "density_g_per_cm3": 4.97, "volume_Å3_per_atom": 22.4, "magnetic_order": "none", "dimensions_of_bonding": 3, "is_polar": false, "nearest_neighbours_Å": {"Ga–O": 1.84, "Rb–O": 2.78, "Cs–O": 2.85}, "neighbours": {"Cs1": "8 O (2 at 2.92, 4 at 3.38 to 3.42 and 2 at 3.85 Å, the nearest two 113° apart), 2 Ga at 3.44 Å, 4 Cs at 3.72 Å and 2 Rb at 3.77 Å", "Cs2": "5 O (1 at 2.85, 2 at 3.05 and 2 at 3.13 Å)", "Rb": "4 O (2 at 2.78 and 2 at 2.96 Å) [RbO₄, with angles of 96, 97, 109 and 140°]", "Ga": "4 O (2 at 1.84 and 2 at 1.93 Å) [GaO₄ tetrahedron, angles 88 to 114°]", "O1": "2 Ga at 1.93 Å (92° apart) and 5 Cs (1 at 2.85, 2 at 3.42 and 2 at 3.85 Å)", "O2": "1 Ga at 1.84 Å, 2 Rb at 2.78 and 2.96 Å and 4 Cs at 2.92 to 3.38 Å"}, "shortest_distances_of_other_pairs_Å": {"Ga–Ga": 2.78, "Cs–Cs": 3.46, "Cs–Rb": 3.65, "Rb–Rb": 3.8, "Rb–Ga": 3.91}, "lowest_mixture_of_other_formulas": [{"formula": "Cs3GaO3", "space_group": "C2/m", "share_of_atoms": 0.667, "formation_energy_eV_per_atom": -1.701, "structure_is_from": "the Materials Project"}, {"formula": "Rb3GaO3", "space_group": "C2/m", "share_of_atoms": 0.333, "formation_energy_eV_per_atom": -1.721, "structure_is_from": "the Materials Project"}], "energy_above_that_mixture_meV_per_atom": 10}, "notes_on_the_results": {"notes": ["Through its 4 O, Ga shares an edge with 1 Ga. That count leaves out Cs and Rb.", "No moments survive from a start with parallel spins.", "The band gap is direct, at Γ."]}, "run_times": {"relaxation_and_ground_state": ["The learned potential PET-MAD, first guess at the structure, which DFT may not use (14 atoms): 9 s on 4 vCPUs (AMD EPYC).", "r²SCAN single point (14 atoms, 30 k-points, spin-polarised): 28 s on 4 vCPUs (Intel Xeon).", "r²SCAN single point (14 atoms, 150 k-points): 11 s on 16 vCPUs (Intel Xeon).", "r²SCAN relaxation (14 atoms, 30 k-points, 6 steps): 8 s on 16 vCPUs (Intel Xeon).", "r²SCAN single point with band energies (14 atoms, 30 k-points, bands at 78 k-points): 10 s on 16 vCPUs (Intel Xeon).", "r²SCAN single point with band energies (14 atoms, 30 k-points, bands at 5 k-points): 16 s on 4 vCPUs (Intel Xeon).", "Together these used 11 vCPU-minutes."]}}